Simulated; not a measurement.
{"formula": "BiSbO4", "space_group": "P2_1/c", "property": "refractive index and optical absorption", "method": {"name": "r²SCAN by independent particles, moved to HSE06's gap, without excitons, local fields, phonons or spin–orbit coupling", "program": "dft", "known_error": "In our tests on 54 crystals with direct gaps over 1.2 eV, it missed the refractive index measured below the gap by 3% on average, while Abbe numbers were about a quarter too high, and absorption near the edge was often only half the measured."}, "notes": ["If p, d or f levels of Bi and Sb form a band edge, spin–orbit coupling mixes them, which can brighten a weak or forbidden transition, though not one that parity forbids, and can shrink the spread between polarisations.", "The onsets share the error of HSE06's gap. In our tests on 56 compounds of Tl, Pb or Bi, HSE06 without spin–orbit coupling missed the measured gap by 0.5 eV on average, and was usually too wide.", "Coordinates of k are in the reciprocal axes of the conventional cell.", "The remaining notes are on the crystal's structure and ground state.", "With spin–orbit coupling a gap in r²SCAN is usually too narrow, so it needn't be nearer the real one than the gap without."], "caution": "Some of these results are doubtful; see the notes after them.", "structure": {"cell": {"a": 5.947, "b": 5.053, "c": 5.757, "beta": 107.1}, "sites": [["Bi", "2a", 0, 0, 0], ["Sb", "2d", 0.5, 0, 0.5], ["O", "4e", 0.1843, 0.1424, 0.3966], ["O", "4e", 0.3788, 0.7223, 0.6926]], "relaxed_in": "r²SCAN", "starting_structure": "a calculated one from the Alexandria database"}, "values": {"refractive_index_at_long_wavelengths": 2.23, "electronic_permittivity": 4.98, "refractive_index_at_589_nm": 2.32, "refractive_index_at_589_nm_by_polarisation": {"at 29° from c": 2.24, "along b": 2.31, "at 46° from a": 2.42}, "birefringence_at_long_wavelengths": 0.175, "birefringence_at_589_nm": 0.182, "abbe_number": 17, "onset_of_direct_absorption_at_1_per_μm_eV": 3.28, "onset_above_band_gap_eV": 0.21, "onset_of_direct_absorption_at_10_per_μm_eV": 4.01, "direct_absorption_at_589_nm_per_μm": 0, "efficiency_of_an_ideal_solar_cell_0.5_μm_thick_by_direct_absorption_percent": 2.4}, "ground_state": {"method": "r²SCAN", "program": "dft", "energy_above_hull_meV_per_atom": 89, "magnetic_order": "none"}, "notes_on_the_results": {"notes": ["Every transition is moved up by 0.72 eV, which makes the least direct gap 3.07 eV, as in HSE06. That is also its band gap.", "The transition across r²SCAN's least direct gap, at the zone-boundary point k = (0.5, 0, 0), is weak: its Kane energy 2|p|²/m is 0.96 eV, as a mean over polarisations. The first transition at that point whose mean Kane energy is 1 eV or more lies 0.78 eV higher.", "Some polarisation reaches 1 per μm at 3.09 eV, and at 3.83 eV all of them do, a spread of 0.74 eV. The first polarisation lies along b and the last at 29° from a, 90° apart.", "Up to 10 eV, the mean ε₂, smoothed by 0.1 eV, has peaks of 4.4 at 4.6 eV, 6.0 at 5.9 eV, 6.0 at 6.8 eV and 5.4 at 8.7 eV.", "Sunlight (AM1.5G) offers 1.5 mA/cm² above the band gap of 3.07 eV, of which a film 500 nm thick on a mirror, with no reflection at its front, absorbs 0.9. With only the radiative loss of a perfect absorber with that gap, a film's efficiency would be 2.4%.", "Spin–orbit coupling, which is left out, narrows the least direct gap by 0.24 eV, and may move the onsets by as much.", "The remaining notes are on the crystal's structure and ground state.", "The crystal lies 89 meV per atom above another structure of this formula, a measured one (COD 1558107) in space group C2/c.", "Without spin–orbit coupling, a wide gap in r²SCAN of an oxide of Bi is typically within about 10% of the measured edge of absorption."]}, "run_times": {"this_property": ["HSE06 single point with band energies (12 atoms, 75 k-points, bands at 4 k-points): 14 s on 16 vCPUs (AMD EPYC).", "r²SCAN single point with independent-particle optics (12 atoms, 96 k-points, 24-point k-mesh for the optics, 91 bands, k·p interpolation between the k-points): 47 s on 4 vCPUs (Intel Xeon).", "r²SCAN single point with independent-particle optics (12 atoms, 96 k-points, 1 k-point for the optics, 18 empty bands): 26 s on 4 vCPUs (Intel Xeon).", "Together these used 8.6 vCPU-minutes."]}}